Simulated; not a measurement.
{"formula": "AgGa(SO4)2", "space_group": "C2/m", "property": "dielectric response", "method": {"name": "r²SCAN perturbation theory, at 0 K", "program": "dft", "known_error": "In our tests against measurements, in r²SCAN, electronic permittivities under 5, in transition metals' compounds, were typically 10% off (4 crystals), and static ones under 20 were 4% off (85, mostly measured at room temperature)."}, "notes": ["The indices and the reflectance, at normal incidence, hold well below the gap and above the vibrations, and the polarisability is by Clausius and Mossotti's relation. A single permittivity is a mean over directions, and the single index and the reflectance follow from the mean electronic permittivity. The principal indices are listed lowest first, and the birefringence is their spread.", "Tensors have x along a and y in the plane of a and b, and a Born tensor is that of the atom at its site's listed position, with a row for each direction of the field. An element's sites are numbered in the structure's order.", "The listed frequencies are harmonic, at Γ and transverse, with each degenerate set given once. Stability away from Γ wasn't calculated.", "The remaining notes are on the crystal's structure and ground state.", "r²SCAN puts Cu's and Ag's filled d levels too high, so such a compound's gap is typically 0.8 to 1.5 eV too narrow, and can close."], "values": {"static_permittivity": 8.04, "electronic_permittivity": 2.84, "ionic_permittivity": 5.21, "refractive_index": 1.68, "principal_refractive_indices": [1.662, 1.691, 1.699], "birefringence": 0.037, "reflectance_below_the_gap": 0.065, "electronic_polarisability_Å3_per_formula_unit": 13.4, "static_permittivity_tensor": [[6.67, 0, 0.09], [0, 11.4, 0], [0.09, 0, 6.04]], "electronic_permittivity_tensor": [[2.84, 0, -0.06], [0, 2.86, 0], [-0.06, 0, 2.81]], "born_charges_e": [{"site": "Ag", "mean": 1.44, "tensor": [[1.41, 0, 0.04], [0, 1.29, 0], [-0.22, 0, 1.61]]}, {"site": "Ga", "mean": 3.6, "tensor": [[3.7, 0, -0.61], [0, 3.85, 0], [0.48, 0, 3.26]]}, {"site": "S", "mean": 3.84, "tensor": [[3.78, 0, 0.26], [0, 4.21, 0], [-0.22, 0, 3.54]]}, {"site": "O1", "mean": -1.6, "tensor": [[-2.2, 0, -0.93], [0, -0.98, 0], [-0.78, 0, -1.61]]}, {"site": "O2", "mean": -1.34, "tensor": [[-1.32, 0, 0.49], [0, -0.95, 0], [0.52, 0, -1.75]]}, {"site": "O3", "mean": -1.71, "tensor": [[-1.41, -0.88, 0.23], [-0.87, -2.42, 0.29], [0.18, 0.34, -1.31]]}], "infrared_active_frequencies_cm-1": [45, 74, 109, 110, 190, 197, 246, 258, 351, 444, 484, 581, 593, 672, 1002, 1011, 1090, 1219], "permittivity_that_each_adds": [1.06, 0.26, 0.61, 0.04, 1.07, 0.13, 0.65, 0.38, 0.22, 0.02, 0.01, 0.06, 0.02, 0.07, 0.06, 0.28, 0.17, 0.11], "other_optical_frequencies_cm-1": [64, 151, 175, 179, 260, 333, 441, 485, 589, 590, 674, 970, 1009, 1071, 1283], "highest_polar_longitudinal_frequency_cm-1": 1294}, "structure": {"cell": {"a": 7.945, "b": 5.131, "c": 7.265, "beta": 91.77}, "sites": [["Ag", "2a", 0, 0, 0], ["Ga", "2c", 0, 0, 0.5], ["S", "4i", 0.3608, 0, 0.7129], ["O", "4i", 0.2386, 0, 0.5553], ["O", "4i", 0.2874, 0, 0.8919], ["O", "8j", 0.0291, 0.2645, 0.3056]], "relaxed_in": "r²SCAN", "starting_structure": "a calculated one from the Materials Project"}, "ground_state": {"method": "r²SCAN", "program": "dft", "energy_above_hull_meV_per_atom": 0, "magnetic_order": "none"}, "notes_on_the_results": {"notes": ["Of the 5.21 that the ions add to the mean permittivity, 1.07 comes from the vibration at 190 cm⁻¹ (kinetic energy 65% O and 33% Ga), 1.06 from that at 45 cm⁻¹ (68% Ag and 17% O) and 0.65 from that at 246 cm⁻¹ (68% Ga and 24% O). The polar vibrations' mean frequency, weighted by what each adds and taken over inverse squares, is 88 cm⁻¹.", "The lowest optical vibration's kinetic energy is 68% Ag and 17% O, and the highest one's 56% O and 44% S.", "The structure's symmetry forbids piezoelectricity."]}, "run_times": {"this_property": ["r²SCAN DFPT Γ-point phonons, permittivity and Born charges with their ground state (12 atoms, 60 k-points, further k-points of its own for the field's response): 28 s on 16 vCPUs (AMD EPYC)."]}}